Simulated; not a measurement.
{"formula": "NiRh2", "space_group": "Immm", "property": "magnetic ground state among collinear orders", "method": {"name": "r²SCAN", "program": "dft", "known_error": "On metals of V to Ni other than oxides and halides in our tests, it told rightly whether a magnet has a net moment or is an antiferromagnet in 82 of 96, made strong magnets' net moments 14% too large on average, and gave moments to 13 of 22 that have no magnetic order. Its competing phases and elements may have used any of our builds. Put on one zero, their energies agreed within 0.13 meV per atom in nine of ten, but about one magnetic run in fifty ended in another state."}, "notes": ["The moments are spins alone, and a site's is that within a sphere whose radius is about 0.4 of its atom's shortest bond.", "The polarisation is averaged over about 0.1 eV.", "Moments that are too large can reverse the polarisation's sign, as they do in iron.", "In our tests r²SCAN made most magnetic metals' net moments too large, a few by over half. A weak moment can be several times too large, and even a large one may not be real."], "caution": "Some of these results are doubtful; see the notes after them.", "values": {"magnetic_order": "ferromagnetic", "kind_of_order_is_decided_in_this_method": true, "net_moment_μB_per_formula_unit": 1.69, "magnetisation_T": 0.51, "site_moments_μB": {"Ni": 0.82, "Rh": 0.48}, "spin_polarisation_at_fermi_level_percent": 21, "list_of_orders": [{"order": "parallel spins", "energy_meV_per_magnetic_atom": 0}, {"order": "spins opposed in all of the Rh–Rh pairs at 2.64 Å, none of the Ni–Ni pairs at 2.65 Å and none at 3.68 Å (0.6 μB on Ni and 0.2 μB on Rh)", "energy_meV_per_magnetic_atom": 10.0}, {"order": "spins opposed in none of the Ni–Ni pairs at 2.65 Å and all at 3.68 Å (0.6 μB on Ni and 0.1 μB on Rh)", "energy_meV_per_magnetic_atom": 11.6}]}, "structure": {"cell": {"a": 2.654, "b": 3.685, "c": 7.88}, "sites": [["Ni", "2a", 0, 0, 0], ["Rh", "4i", 0, 0, 0.3353]], "relaxed_in": "r²SCAN", "starting_structure": "a calculated one, made by putting other elements into a structure from the Materials Project or the Crystallography Open Database and relaxing it with the learned potential PET-OMat"}, "ground_state": {"method": "r²SCAN", "program": "dft", "energy_above_hull_meV_per_atom": 41}, "notes_on_the_results": {"notes": ["By their coarse meshes of k-points, the list's energies can be several meV off.", "This is the lowest state found from 12 collinear starts. The list's distances and energies, per Ni or Rh atom, are from rougher runs with fewer k-points, on the structure relaxed from parallel spins. With the two compared states relaxed and with the full k-points, the best other state lies 6.5 meV per Ni or Rh atom higher. The list leaves out further states, from +11.8 up."]}}